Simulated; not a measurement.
{"formula": "Sc2S", "space_group": "P4/nmm", "property": "electron–phonon coupling and superconductivity", "method": {"name": "An attempt at harmonic phonons and their coupling to the electrons by linear response in r²SCAN, without spin–orbit coupling, and then at the isotropic Eliashberg equations, with an assumed μ* of 0.13, the conventional value (arXiv:cond-mat/9604124), which we take at the phonons' root mean square energy", "program": "dft", "known_error": "In our tests on 39 superconductors it gave 0.3 to 5.5 times the measured transition temperature, and typically 1.3 times, on 20 its λ was typically 1.5 times the value inferred from experiment, and a few metals that hardly superconduct, or don't, got transitions of up to 12 K."}, "caution": "Some of these results are doubtful; see the notes after them.", "structure": {"origin_choice": 2, "cell": {"a": 3.65, "c": 9.279}, "sites": [["Sc", "2c", 0.25, 0.25, 0.0963], ["Sc", "2c", 0.25, 0.25, 0.6456], ["S", "2c", 0.25, 0.25, 0.3696]], "relaxed_in": "r²SCAN", "starting_structure": "a calculated one from the Open Quantum Materials Database"}, "values": {"electron_phonon_coupling_lambda": null, "superconducting_temperature_K": null}, "ground_state": {"method": "r²SCAN", "program": "dft", "energy_above_hull_meV_per_atom": 21, "magnetic_order": "ferromagnetic"}, "notes_on_the_results": {"notes": ["No value is given. The ground state has moments, which a run in PBEsol didn't keep, and this calculation is of the crystal without them.", "The run's numbers follow all the same. They may be far off.", "The DFT code relaxed the crystal again in r²SCAN, where its volume is 0.5% smaller. Linear response gave its harmonic phonons and their coupling to the electrons, on a mesh that stands for a supercell 14 Å wide. The electrons' smearing of 0.4 eV, with which the phonons were calculated, can hide a weak charge-density wave. For the sums over the Fermi surface, the phonons and their coupling were interpolated onto a much denser mesh.", "Coupling: λ = 0.38, with 0.59 states per eV per atom at r²SCAN's Fermi level. The phonons that couple have a logarithmic mean of 19.5 meV and a root mean square of 21.9 meV, so λ⟨ω²⟩ = 180 meV². That product goes inversely as the mass of the atoms that move, so it weighs light atoms most, and compares the strength of scattering only between crystals of like masses. The highest phonon is 43.3 meV.", "Phonons under 19.9 meV give half of λ. By wavevector, the 34% of the zone that couples most strongly gives half. The three lowest of the 18 branches give 25%. By the atoms that move, Sc gives 0.32 and S gives 0.05.", "Transition: the isotropic Eliashberg equations give 0.22 K with an assumed repulsion of μ* = 0.13 at the phonons' root mean square energy, 0.60 K with 0.10 and none down to 0.1 K with 0.16. McMillan's formula gives 0.25 K, and Allen and Dynes's 0.25 K.", "The anisotropic equations, which let the gap vary over the Fermi surface as it can in a clean crystal, and follow the density of states away from the Fermi level, give 0.32 K. At a quarter of that temperature, the middle 90% of the states at the Fermi level have gaps of 0.029 to 0.063 meV, a spread of 77% of their mean. With a transition under 1 K, that spread is unsure, and isn't among the values.", "The coupling makes the electrons 1 + λ = 1.38 times as heavy, and with that their heat capacity over the temperature is γ = 5.73 mJ/(mol K²) per formula unit. The bands alone give a plasma energy of E = 2.6 eV and a Fermi speed of v = 0.31 × 10⁶ m/s, in the mean over directions. Without defects, the London penetration depth is then ħc√(1 + λ)/E = 87 nm. Mitrović's fit gives a superconducting gap of Δ = 0.0332 meV for the isotropic transition, and so a coherence length of ħv/(πΔ(1 + λ)) = 1400 nm.", "With an eighth of the points on the mesh for the Fermi surface, λ comes out 2% lower, and the transition within 0.1 K. The density of states on the mesh for the Fermi surface is 3% below the converged one, so λ is probably about as much too low. The figure that is given for the states at the Fermi level is the converged one, and not the mesh's. The phonons' own mesh wasn't refined. At q = (0, 0, 0.5), q = (0.5, 0, 0.5) and q = (0.5, 0.5, 0.5) in the reciprocal axes of the cell that is given, where a distortion would double the primitive cell, the phonons are merely interpolated, so an instability there could be missed.", "The remaining notes are on the crystal's structure and ground state.", "Learned potentials relaxed some other structures of this formula and put them higher, and DFT didn't calculate them, so one may still be lower.", "DFT often gives a metal weak moments that the real one lacks, so this one's may not be real."]}, "run_times": {"this_property": ["r²SCAN single point, 2 runs (6 atoms): 5 s (100 k-points) and 12 s (726 k-points) on 4 vCPUs (AMD EPYC).", "r²SCAN relaxation (6 atoms, 294 k-points, 6 steps): 15 s on 4 vCPUs (AMD EPYC).", "r²SCAN DFPT electron–phonon coupling with its ground state, Boltzmann resistivity and Eliashberg equations (6 atoms, 128 k-points, 16-point q-mesh, 3,456-point fine k- and q-mesh): 38 min on 16 vCPUs (AMD EPYC).", "Together these used 10 vCPU-hours."]}}